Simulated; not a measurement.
{"formula": "In5Sn7", "space_group": "Pmm2", "property": "relaxed structure and formation energy", "method": {"name": "r²SCAN", "program": "dft", "known_error": "On alloys and other crystals with few anions or none in our tests, it missed measured formation enthalpies by 0.05 eV per atom and volumes by 1.5% on average. Its competing phases and elements may have used any of our builds. Put on one zero, their energies agreed within 0.13 meV per atom in nine of ten, but about one magnetic run in fifty ended in another state."}, "notes": ["A learned potential took the relaxation's first steps, and DFT finished it. No distortion of lower symmetry was looked for, except any that an order of spins or orbitals brings, so the crystal may be unstable against one.", "The values with spin–orbit coupling rest on a further run, with no atom moved. All the others leave it out.", "The hull is built from a list of measured and predicted phases of these elements, in the same method. Most of those were relaxed by a learned potential and then loosely by DFT, which in a few left the potential's cell as it was.", "The states at the Fermi level are averaged over about 0.1 eV.", "A label such as In1 counts that element's sites, in the structure's order.", "The formation energy is relative to tetragonal In and grey Sn.", "r²SCAN puts grey tin, the reference for Sn, about 0.1 eV per atom too far below white tin, the metal (against the real difference in Mehl et al., arXiv:2010.07168). So a metal's formation energy can be about 0.1 eV too high for each Sn atom, as our fit to measured intermetallics also finds, with a wide scatter. That changes its energy above the hull only where elemental Sn is a competing phase."], "caution": "Some of these results are doubtful; see the notes after them.", "values": {"formation_energy_eV_per_atom": 0.139, "energy_above_hull_meV_per_atom": 139, "cohesive_energy_eV_per_atom": 2.76, "band_gap_eV": 0.0, "states_at_fermi_level_per_eV_per_atom": 0.49, "unenhanced_sommerfeld_coefficient_mJ_per_K2_per_mol_of_atoms": 1.16, "density_g_per_cm3": 7.22, "volume_Å3_per_atom": 26.94, "magnetic_order": "none", "formation_energy_with_spin_orbit_eV_per_atom": 0.142, "band_gap_with_spin_orbit_eV": 0.0, "states_at_fermi_level_with_spin_orbit_per_eV_per_atom": 0.49, "dimensions_of_bonding": 3, "is_polar": true, "nearest_neighbours_Å": {"Sn–Sn": 3.25, "In–Sn": 3.28}, "neighbours": {"In1": "6 Sn (4 at 3.31 and 2 at 3.55 Å) and 6 In (4 at 3.34 and 2 at 3.55 Å) [cuboctahedron]", "In2": "7 Sn at 3.28 to 3.65 Å and 5 In (2 at 3.33, 1 at 3.44 and 2 at 3.55 Å)", "In3": "5 Sn (4 at 3.30 and 1 at 3.63 Å) and 7 In at 3.33 to 3.55 Å", "Sn1 and Sn3": "6 Sn at 3.25 to 3.55 Å and 6 In at 3.29 to 3.65 Å", "Sn2": "8 Sn (4 at 3.27, 2 at 3.53 and 2 at 3.55 Å) and 4 In at 3.33 Å", "Sn4": "9 Sn at 3.26 to 3.66 Å and 3 In (2 at 3.30 and 1 at 3.55 Å)", "Sn5": "7 Sn at 3.25 to 3.55 Å and 4 In (2 at 3.28 and 2 at 3.31 Å)"}, "lowest_mixture_of_other_formulas": [{"formula": "Sn", "share_of_atoms": 0.583}, {"formula": "In", "share_of_atoms": 0.417}], "energy_above_that_mixture_meV_per_atom": 139}, "structure": {"cell": {"a": 3.549, "b": 10.749, "c": 8.473}, "sites": [["In", "1a", 0, 0, 0], ["In", "2g", 0, 0.3398, 0.4932], ["In", "2h", 0.5, 0.1626, 0.7377], ["Sn", "1a", 0, 0, 0.4823], ["Sn", "1d", 0.5, 0.5, 0.2303], ["Sn", "1d", 0.5, 0.5, 0.7487], ["Sn", "2g", 0, 0.3298, 0.9888], ["Sn", "2h", 0.5, 0.1723, 0.2464]], "relaxed_in": "r²SCAN", "before_relaxation": {"source": "a calculated one from the Alexandria database", "space_group": "Pmm2", "cell": {"a": 3.348, "b": 10.259, "c": 9.656}, "sites": [["In", "1a", 0, 0, 0], ["In", "2g", 0, 0.3347, 0.4964], ["In", "2h", 0.5, 0.1684, 0.7457], ["Sn", "1a", 0, 0, 0.4927], ["Sn", "1d", 0.5, 0.5, 0.2435], ["Sn", "1d", 0.5, 0.5, 0.7507], ["Sn", "2g", 0, 0.3354, 0.9985], ["Sn", "2h", 0.5, 0.1662, 0.2491]]}}, "notes_on_the_results": {"notes": ["The crystal's relaxation moved far from the starting structure.", "Another structure of this formula, one from Alexandria in space group Pmm2 too, with much the same sites, lies 6 meV per atom above the crystal.", "No moments survive from a start with parallel spins."]}, "run_times": {"relaxation_and_ground_state": ["The learned potential PET-MAD, first guess at the structure, which DFT may not use (12 atoms): 19 s on 4 vCPUs (AMD EPYC).", "r²SCAN single point, 3 runs (12 atoms): from 24 s (108 k-points, light settings) to 33 s (108 k-points, spin-polarised, light settings) on 4 vCPUs (AMD EPYC), summing to 83 s.", "r²SCAN relaxation, 4 runs (12 atoms): from 37 s (144 k-points, 11 steps) to 81 s (288 k-points, 13 steps) on 16 vCPUs, summing to 3.7 min.", "r²SCAN single point with band energies (12 atoms, 144 k-points, bands at 156 k-points): 24 s on 16 vCPUs (AMD EPYC).", "r²SCAN single point with density of states (12 atoms, 72 k-points, 576-point k-mesh for the density of states): 17 s on 16 vCPUs (AMD EPYC).", "r²SCAN+SOC single point with density of states (12 atoms, 72 k-points, 576-point k-mesh for the density of states): 60 s on 16 vCPUs (AMD EPYC).", "Together these used 92 vCPU-minutes."]}}